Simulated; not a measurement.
{"formula": "CeHfV2O6", "space_group": "P1", "property": "effective masses", "method": {"name": "r²SCAN+U without spin–orbit coupling or phonons, as the bare bands' conductivity masses, averaged over each edge's carriers at 300 K", "program": "The DFT code and BoltzTraP2 26.3.1"}, "notes": ["A carrier's mass is the harmonic mean over directions.", "The distance to the next band is the least at one k-point, among the states within 0.1 eV of the edge.", "The moments are held in their order, which a real crystal may have lost at 300 K. Another order, even of nearly the same energy, can halve or double a heavy mass.", "Values are capped at 50 mₑ. A heavier mass is only rough, and the interpolation's noise can make it far too light.", "These masses can depend strongly on the U, and with the same U two codes differed by a quarter in one of our tests. Real carriers in such a crystal may hop as small polarons, which are left out.", "The remaining notes are on the crystal's structure and ground state.", "In our tests on oxides, the gap in r²SCAN with a U missed measured ones by 0.5 eV on average, and was about as often too wide as too narrow.", "r²SCAN+U can choose the wrong magnetic order, or give one to a crystal that really has none."], "caution": "Some of these results are doubtful; see the notes after them.", "values": {"electron_mass_mₑ": 14, "electron_masses_by_direction_mₑ": {"at 6° from [1−10]": 6.2, "at 6° from [110]": 18, "normal to the ab plane": "over 50"}, "electron_density_of_states_mass_mₑ": 10, "effective_density_of_conduction_states_at_300_K_per_cm3": 8.3e+20, "distance_to_the_next_conduction_band_of_its_spin_eV": 0.94, "hole_mass_mₑ": "over 50", "hole_masses_by_direction_mₑ": {"at 3° from the normal to the ab plane": "over 50", "at 2° from [110]": "over 50", "at 2° from [1−10]": "over 50"}, "hole_density_of_states_mass_mₑ": 37, "effective_density_of_valence_states_at_300_K_per_cm3": 5.8e+21, "distance_to_the_next_valence_band_of_its_spin_eV": 0.21}, "structure": {"cell": {"a": 5.381, "b": 5.413, "c": 5.704, "alpha": 117.52, "beta": 90.31, "gamma": 119.4}, "sites": [["Ce", "1a", 0, 0, 0], ["Hf", "1a", 0.5184, 0.0357, 0.554], ["V", "1a", 0.2159, 0.4394, 0.6544], ["V", "1a", 0.7241, 0.4487, 0.1714], ["O", "1a", 0.1277, 0.57, 0.3973], ["O", "1a", 0.3736, 0.3133, 0.8627], ["O", "1a", 0.4429, 0.2754, 0.3953], ["O", "1a", 0.5574, 0.9383, 0.8691], ["O", "1a", 0.8238, 0.9478, 0.3924], ["O", "1a", 0.9387, 0.4898, 0.8615]], "relaxed_in": "r²SCAN+U (U = 1 eV on Ce and 1 eV on V)", "starting_structure": "a calculated one from the Alexandria database"}, "ground_state": {"method": "r²SCAN+U", "program": "dft", "energy_above_hull_meV_per_atom": 73, "magnetic_order": "antiferromagnetic", "kind_of_order_is_decided_in_this_method": false}, "notes_on_the_results": {"notes": ["Electrons: 6.19 mₑ at 6° from [1−10], 18.4 at 6° from [110] and 460 normal to the ab plane, with a harmonic mean of 13.8. Their density-of-states mass, with all bands and valleys, is 10.3 mₑ. At the edge's own wavevector, the next band of its spin lies 1.06 eV higher. Among the states within 0.1 eV of the edge, that vertical distance falls to about 0.94 eV.", "Holes: 440 mₑ at 3° from the normal to the ab plane, 820 at 2° from [110] and 1600 at 2° from [1−10], with a harmonic mean of 730. Their density-of-states mass, with all bands and valleys, is 37.5 mₑ. At the edge's own wavevector, the next band of its spin lies 0.29 eV lower. Among the states within 0.1 eV of the edge, that vertical distance falls to about 0.21 eV.", "HSE06 puts a band edge in another valley, so the masses may differ from these.", "The gap of these bands, 0.70 eV, is well under HSE06's, 2.05, but HSE06 can overstate the gaps of such compounds, so either may be the nearer.", "The conduction band may be cerium's 4f, which r²SCAN misplaces.", "The magnetic cell is twice as large as the crystal's primitive cell. That folds the bands, so the next band can be the same one, brought from another wavevector.", "The remaining notes are on the crystal's structure and ground state.", "The crystal's relaxation began in space group R3 with 10 atoms in the primitive cell, and didn't keep that symmetry.", "An order of f orbitals can distort a crystal far more here than it really does. The magnetic order is in doubt, since the runs that ranked the orders may have filled the orbitals differently."], "on_the_method": {"known_error": "We have no test on magnets or on bands as narrow as its electrons' and holes', whose masses depend strongly on the functional and the U, and whose real carriers often hop as small polarons."}}, "run_times": {"this_property": ["r²SCAN+U single point with band energies, 5 runs (20 atoms, 196 k-points, spin-polarised): from 3.6 min (bands at 1 k-point) to 7.7 min (bands at 157 k-points) on 16 vCPUs (Intel Xeon), summing to 31 min.", "BoltzTraP2, band interpolation and Boltzmann transport (20 atoms, 10 bands, 235 irreducible k-points): 5 s on 4 vCPUs (Intel Xeon).", "Together these used 8.4 vCPU-hours."]}}